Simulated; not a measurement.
{"formula": "NaOsO3", "space_group": "Pnma", "property": "the elastic constants, and the bulk, shear and Young's moduli", "method": {"name": "small strains, starting from the crystal as relaxed in BEEF-vdW", "program": "VASP 6.6.1", "run_in": "BEEF-vdW", "as_run": ["VASP strained the relaxed crystal, in BEEF-vdW."], "in_general": "The cell is strained slightly along each independent direction, its atoms are relaxed, and the elastic constants are read from the stresses, in the ground state's own method and magnetic order. The moduli are Hill's means for a dense polycrystal at 0 K. They say how a perfect crystal gives at first, and nothing of when it yields or breaks. Our DFT code, VASP or ABINIT gives the forces and stresses, and our own scripts fit the constants to them. Outside our DFT code they also relax the atoms, and they correct VASP's stress for its cutoff."}, "notes": ["VASP strained the relaxed crystal, in BEEF-vdW."], "values": {"bulk_modulus_in_GPa": 154, "shear_modulus_in_GPa": 90, "Young's_modulus_in_GPa": 227}, "structure": {"cell": {"a": 5.442, "b": 7.655, "c": 5.383}, "sites": [["Na", "4c", 0.0376, 0.25, 0.4911], ["Os", "4a", 0, 0, 0], ["O", "4c", 0.4881, 0.25, 0.5828], ["O", "8d", 0.2084, 0.5419, 0.7068]], "relaxed_in": "BEEF-vdW", "starting_structure": "a calculated one from the Materials Project"}, "notes_on_the_results": {"notes": ["Elastic constants in GPa (atoms relaxed under strains of about 1%, x along a and y in the plane of a and b): C₁₁ = 269, C₁₂ = 72.2, C₁₃ = 133, C₂₂ = 336, C₂₃ = 59.1, C₃₃ = 258, C₄₄ = 67.9, C₅₅ = 136, C₆₆ = 73.0.", "A polycrystal, by Hill's mean: bulk modulus 154 GPa, shear modulus 90.3 GPa, Young's modulus 227 GPa, Poisson's ratio 0.26."]}, "run_times": {"this_calculation": ["The learned potential PET-OMat, finite-difference Hessian to precondition DFT's relaxation, 7 runs (20 atoms): 9 to 11 s each on 4 vCPUs (AMD EPYC), summing to 70 s.", "VASP, BEEF-vdW relaxation in a fixed cell for the elastic constants, 7 runs (20 atoms, 968 k-points, spin-polarised): from 51 min to 5.7 h (both of those: 4 steps) on 32 vCPUs (AMD EPYC), summing to 16 h.", "VASP, BEEF-vdW single point for the elastic constants (20 atoms, 968 k-points, spin-polarised): 62 min on 32 vCPUs (AMD EPYC).", "Together these used 535 vCPU-hours."]}}